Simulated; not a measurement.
{"formula": "MgMnGa4Se8", "space_group": "P-4", "property": "surface energy and band edges", "of": {"face": "(1 0 2)", "terminations": ["MgGa2Se3, with Se at 0.16 Å beneath it as cut", "Se, with MnGa2Se3 at 0.19 Å beneath it as cut"]}, "method": {"name": "r²SCAN+rVV10 on a slab, with HSE06 for the band edges that are marked so", "program": "dft", "known_error": "Magnets with a gap are untested, and on ten faces of other crystals ionisation energies were on average 0.8 eV too low in r²SCAN and 0.4 eV off in HSE06, and up to 1.7 and 1.1 too low."}, "notes": ["The slab was started in the crystal's magnetic order, and no other was tried at the face.", "The band edges are the crystal's own, and leave out the face's states in the gap, which either side may hold.", "The moments are sizes, for each element's outermost atoms, however deep those lie. Each is within a sphere whose radius is about 0.4 of its atom's shortest bond, so a change in that bond at the face changes the value by that alone.", "The cut breaks 4.5 Ga–Se (2.41 to 2.42 Å), 1.1 Mg–Se (2.57 Å) and 1.1 Mn–Se (2.54 Å) bonds per nm², for the two new faces together.", "The slab's two sides differ, so its energy and stress are their means, and any pair of numbers is in the order of the terminations.", "The slab's atoms weren't shaken in DFT, so any distortion that orders the orbitals at the face may have been missed. In our tests with a U on six faces whose ions have a choice of orbitals, shaking lowered two surface energies, by 12 and 23%.", "The slab is bare and stoichiometric. A learned potential (PET-OMat) chose its cut and starting positions, from which r²SCAN+rVV10 relaxed it, with its middle held. A reconstruction may have been missed.", "The remaining notes are on the crystal's structure and ground state.", "Without a U, the gap in r²SCAN+rVV10 of a compound with moments on an open d shell can be several times too narrow.", "r²SCAN+rVV10 can choose the wrong magnetic order, or give one to a crystal that really has none."], "structure": {"cell": {"a": 5.685, "c": 10.767}, "sites": [["Mg", "1a", 0, 0, 0], ["Mn", "1d", 0.5, 0.5, 0.5], ["Ga", "1b", 0, 0, 0.5], ["Ga", "1c", 0.5, 0.5, 0], ["Ga", "2g", 0, 0.5, 0.2508], ["Se", "4h", 0.2327, 0.2484, 0.634], ["Se", "4h", 0.2537, 0.73, 0.8636]], "relaxed_in": "r²SCAN+rVV10", "starting_structure": "a calculated one, made by putting other elements into a structure from the Materials Project or the Crystallography Open Database and relaxing it with the learned potential PET-OMat", "slab": {"atoms": 140, "thickness_A": 19.5, "surface_cell": {"a": 11.37, "b": 16.66, "gamma": 70.0}}}, "values": {"mean_surface_energy_J_per_m2": 0.67, "ionisation_energy_eV": [6.18, 6.29], "electron_affinity_eV": [3.97, 4.08], "ionisation_energy_hse06_eV": [6.59, 6.69], "electron_affinity_hse06_eV": [3.75, 3.85], "filled_surface_states_above_valence_top_eV": 0.77, "mean_tensile_surface_stress_averaged_over_directions_N_per_m": 0.2, "outer_atoms_move_out_from_slab_middle_A": [{"Se": {"least": -0.02, "greatest": 0.26}, "Ga": -0.43, "Mg": -0.47}, {"Se": 0.0}], "moment_within_spheres_of_topmost_atoms_μB": [{"Mn": 4.24}, {"Mn": 4.23}], "their_moment_within_spheres_in_the_crystal_μB": [{"Mn": 4.28}, {"Mn": 4.28}]}, "ground_state": {"method": "r²SCAN+rVV10", "program": "dft", "energy_above_hull_meV_per_atom": 0, "magnetic_order": "antiferromagnetic"}, "notes_on_the_results": {"notes": ["Another cut of this face gives 0.66 J/m², as the mean of its two sides."]}, "run_times": {"this_property": ["The learned potential PET-OMat, first guess at the structure, which DFT may not use (28 atoms): 9 s on 4 vCPUs (AMD EPYC).", "The learned potential PET-OMat, screening and relaxations of candidate slabs, 5 runs: from 80 s (at most 96 atoms, 1 face) to 3.0 min (at most 96 atoms, 7 faces) on 16 vCPUs (AMD EPYC), summing to 10 min.", "r²SCAN+rVV10 single point, 26 runs (spin-polarised): from 15 s (28 atoms, 24 k-points) to 6.2 min (84 atoms, 8 k-points, cell with vacuum) on 16 vCPUs, summing to 70 min.", "r²SCAN+rVV10 single point, 5 runs (spin-polarised, cell with vacuum): from 8.2 min (140 atoms, 20 k-points) to 27 min (84 atoms, 50 k-points) on 32 vCPUs, summing to 86 min.", "r²SCAN+rVV10 relaxation in a fixed cell, 8 runs (spin-polarised, cell with vacuum): from 67 s (56 atoms, 4 k-points, 5 steps) to 14 min (140 atoms, 4 k-points, 10 steps) on 16 vCPUs (AMD EPYC), summing to 37 min.", "r²SCAN+rVV10 single point with band energies, 5 runs (spin-polarised): from 13 s (28 atoms, 12 k-points, bands at 1 k-point) to 21 min (140 atoms, 4 k-points, bands at 14 k-points, cell with vacuum) on 16 vCPUs (AMD EPYC), summing to 70 min.", "HSE06 single point with band energies (28 atoms, 12 k-points, bands at 3 k-points, spin-polarised): 1.8 min on 32 vCPUs (AMD EPYC).", "HSE06 single point, 4 runs (spin-polarised, cell with vacuum): from 4.5 min (56 atoms, 2 k-points) to 11 min (84 atoms, 2 k-points) on 16 vCPUs (AMD EPYC), summing to 29 min.", "Together these used 104 vCPU-hours.", "These runs were for 7 cuts of its faces together."]}}